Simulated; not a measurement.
{"formula": "VMnRuGa", "space_group": "F-43m", "property": "Mössbauer parameters", "of": {"nucleus": "99Ru"}, "method": {"name": "r²SCAN", "program": "dft", "known_error": "In our tests its isomer shifts missed 11 measured ones by 0.06 mm/s on average, of a range of 1.9."}, "notes": ["The parameters are for atoms at rest. Velocities are for the γ ray of 89.4 keV. The coupling is eQVzz, for the excited level's tabulated quadrupole moment Q of +231 mb (Stone, IAEA, INDC(NDS)-0833, 2021).", "The hyperfine field rests on the calculated magnetic order, leaves out its orbital and dipolar parts, which can be as large, and isn't given as a value. In our tests on two oxides, with parallel spins, it was 0.9 and 2.9 times the measured one.", "The isomer shift is against Ru metal, from the density at the nucleus by a straight line that is fitted to the measured shifts of 11 sites. Four of those are complex ions, which we calculated in salts of our own choice. We haven't compared this nucleus's calculated couplings with measured ones.", "The gradients are those of the magnetic state, whose order, uneven filling of the orbitals or slight distortion can give a site a gradient or an asymmetry that the structure's symmetry forbids.", "The remaining notes are on the crystal's structure and ground state.", "r²SCAN can give a metal moments that are too large, or that the real one lacks, and can choose the wrong order."], "caution": "The crystal's structure or ground state is in some doubt; see the notes after the results.", "values": {"sites": {"Ru": {"isomer_shift_mm_per_s": -0.2, "quadrupole_coupling_mm_per_s": -0.15, "Vzz_1e21_V_per_m2": -1.87, "asymmetry": 0, "Vzz_axis": "along ⟨111⟩ (along its bonds to Ga and V)", "contact_hyperfine_field_T": null}}}, "structure": {"cell": {"a": 5.97}, "sites": [["V", "4a", 0, 0, 0], ["Mn", "4c", 0.25, 0.25, 0.25], ["Ru", "4d", 0.75, 0.75, 0.75], ["Ga", "4b", 0.5, 0.5, 0.5]], "relaxed_in": "r²SCAN", "starting_structure": "a calculated one from the Open Quantum Materials Database"}, "ground_state": {"method": "r²SCAN", "program": "dft", "energy_above_hull_meV_per_atom": 90, "magnetic_order": "antiferromagnetic"}, "notes_on_the_results": {"notes": ["At Ru the calculation gives a contact hyperfine field of size 2.9 T.", "By Löwdin's projections, Ru's d orbitals hold 7.48 electrons, and dxy + dx²−y² − (dxz + dyz)/2 − dz² is −0.04, with z along the axis of Vzz. These counts move charge from anions to cations, so they compare only between sites with like neighbours, and to about 0.03 electron. A positive imbalance makes Vzz more positive, but uneven p orbitals, which aren't counted, often outweigh it.", "The structure's symmetry would allow no gradient at Ru, but the magnetic order, or a distortion too slight to be shown, breaks that symmetry.", "The remaining notes are on the crystal's structure and ground state.", "In its magnetic order, a distortion strains the crystal by up to 1.2% and shifts atoms by up to 0.04 Å, which is averaged out in the structure that is given."]}, "run_times": {"this_property": ["r²SCAN single point with electric field gradients, 2 runs (8 atoms, spin-polarised): 39 s (2,025 k-points) and 69 s (4,000 k-points) on 16 vCPUs (AMD EPYC).", "r²SCAN single point (8 atoms, 2,048 k-points, spin-polarised): 48 s on 16 vCPUs (AMD EPYC).", "Together these used 42 vCPU-minutes."]}}